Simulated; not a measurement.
{"formula": "CaCuZn", "space_group": "C2/m", "property": "relaxed structure and formation energy", "method": {"name": "r²SCAN", "program": "dft", "known_error": "On alloys and other crystals with few anions or none in our tests, it missed measured formation enthalpies by 0.05 eV per atom and volumes by 1.5% on average. Its competing phases and elements may have used any of our builds. Put on one zero, their energies agreed within 0.13 meV per atom in nine of ten, but about one magnetic run in fifty ended in another state."}, "notes": ["A learned potential took the relaxation's first steps, and DFT finished it. No distortion of lower symmetry was looked for, except any that an order of spins or orbitals brings, so the crystal may be unstable against one.", "The hull is built from a list of measured and predicted phases of these elements, in the same method. Most of those were relaxed by a learned potential and then loosely by DFT, which in a few left the potential's cell as it was.", "In our tests the cohesive energies of 22 transition metals missed by 0.4 eV per atom on average, and a compound carries its elements' errors in proportion.", "The states at the Fermi level are averaged over about 0.1 eV.", "The formation energy is relative to fcc Ca, fcc Cu and hcp Zn."], "values": {"formation_energy_eV_per_atom": -0.202, "energy_above_hull_meV_per_atom": 18, "cohesive_energy_eV_per_atom": 2.69, "band_gap_eV": 0.0, "states_at_fermi_level_per_eV_per_atom": 0.54, "unenhanced_sommerfeld_coefficient_mJ_per_K2_per_mol_of_atoms": 1.26, "density_g_per_cm3": 4.82, "volume_Å3_per_atom": 19.41, "magnetic_order": "none", "dimensions_of_bonding": 3, "is_polar": false, "nearest_neighbours_Å": {"Cu–Cu": 2.53, "Cu–Zn": 2.53, "Ca–Cu": 3.0}, "neighbours": {"Ca": "6 Cu at 3.00 to 3.27 Å, 6 Zn at 3.06 to 3.29 Å and 4 Ca (2 at 3.61, 1 at 3.66 and 1 at 3.70 Å)", "Cu": "1 Cu at 2.53 Å, 3 Zn (2 at 2.53 and 1 at 2.61 Å) and 6 Ca at 3.00 to 3.27 Å", "Zn": "3 Cu (2 at 2.53 and 1 at 2.61 Å), 1 Zn at 2.73 Å and 6 Ca at 3.06 to 3.29 Å"}, "lowest_mixture_of_other_formulas": [{"formula": "Ca3Cu4Zn2", "space_group": "C2/m", "share_of_atoms": 0.75, "formation_energy_eV_per_atom": -0.188, "structure_is_from": "OQMD"}, {"formula": "CaZn2", "space_group": "Imma", "share_of_atoms": 0.25, "formation_energy_eV_per_atom": -0.318, "structure_is_from": "the Materials Project"}], "energy_above_that_mixture_meV_per_atom": 18}, "structure": {"cell": {"a": 10.165, "b": 4.393, "c": 7.175, "beta": 133.36}, "sites": [["Ca", "4i", 0.056, 0, 0.3059], ["Cu", "4i", 0.3425, 0, 0.2787], ["Zn", "4i", 0.3276, 0, 0.9013]], "relaxed_in": "r²SCAN", "before_relaxation": {"source": "a calculated one from the Alexandria database", "space_group": "C2/m", "cell": {"a": 10.291, "b": 4.431, "c": 7.19, "beta": 132.66}, "sites": [["Ca", "4i", 0.0547, 0, 0.3053], ["Cu", "4i", 0.3422, 0, 0.2835], ["Zn", "4i", 0.3274, 0, 0.8997]]}}, "notes_on_the_results": {"notes": ["Learned potentials relaxed some other structures of this formula and put them higher, and DFT didn't calculate them, so one may still be lower. The nearest is in space group Imma, and is estimated to lie about 40 meV per atom higher.", "The relaxed crystal is itself among the listed phases, one built by analogy with a form of CaAgZn.", "No lower state came from starting with parallel spins."]}, "run_times": {"relaxation_and_ground_state": ["The learned potential PET-MAD, first guess at the structure, which DFT may not use (6 atoms): 10 s on 4 vCPUs (AMD EPYC).", "r²SCAN single point, 5 runs (6 atoms): from 9 s (288 k-points, light settings) to 21 s (768 k-points) on 4 vCPUs (AMD EPYC), summing to 77 s.", "r²SCAN relaxation (6 atoms, 360 k-points, 5 steps): 12 s on 16 vCPUs (AMD EPYC).", "r²SCAN single point with band energies (6 atoms, 384 k-points, bands at 578 k-points): 11 s on 16 vCPUs (AMD EPYC).", "Together these used 12 vCPU-minutes."]}}